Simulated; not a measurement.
{"formula": "TaRuP", "space_group": "P-62m", "property": "relaxed structure and formation energy", "method": {"name": "r²SCAN", "program": "dft", "known_error": "On compounds other than oxides and halides in our tests, it missed measured formation enthalpies by 0.06 eV per atom and volumes by 1.6% on average. Its competing phases and elements may have used any of our builds. Put on one zero, their energies agreed within 0.13 meV per atom in nine of ten, but about one magnetic run in fifty ended in another state."}, "notes": ["A learned potential took the relaxation's first steps, and DFT finished it. No distortion of lower symmetry was looked for, except any that an order of spins or orbitals brings, so the crystal may be unstable against one.", "The values with spin–orbit coupling rest on a further run, with no atom moved and the spins started along c. All the others leave it out.", "The hull is built from a list of measured and predicted phases of these elements, in the same method. Most of those were relaxed by a learned potential and then loosely by DFT, which in a few left the potential's cell as it was.", "In our tests the cohesive energies of 22 transition metals missed by 0.4 eV per atom on average, and a compound carries its elements' errors in proportion.", "The states at the Fermi level are averaged over about 0.1 eV.", "A label such as P1 counts that element's sites, in the structure's order.", "The formation energy is relative to bcc Ta, hcp Ru and black P (measured enthalpies usually start from red P or else from white P, which lies higher)."], "caution": "Some of these results are doubtful; see the notes after them.", "structure": {"cell": {"a": 6.235, "c": 3.756}, "sites": [["Ta", "3f", 0.4095, 0, 0], ["Ru", "3g", 0.7437, 0, 0.5], ["P", "1a", 0, 0, 0], ["P", "2d", "1/3", "2/3", 0.5]], "relaxed_in": "r²SCAN", "before_relaxation": {"source": "a calculated one from the Open Quantum Materials Database", "space_group": "P-62m", "cell": {"a": 6.248, "c": 3.811}, "sites": [["Ta", "3f", 0.4095, 0, 0], ["Ru", "3g", 0.745, 0, 0.5], ["P", "1a", 0, 0, 0], ["P", "2d", "1/3", "2/3", 0.5]]}}, "values": {"formation_energy_eV_per_atom": -0.753, "energy_above_hull_meV_per_atom": 92, "cohesive_energy_eV_per_atom": 6.63, "band_gap_eV": 0.0, "states_at_fermi_level_per_eV_per_atom": 0.69, "unenhanced_sommerfeld_coefficient_mJ_per_K2_per_mol_of_atoms": 1.62, "density_g_per_cm3": 12.33, "volume_Å3_per_atom": 14.05, "magnetic_order": "ferromagnetic", "kind_of_order_is_decided_in_this_method": false, "net_moment_μB_per_formula_unit": 0.28, "formation_energy_with_spin_orbit_eV_per_atom": -0.75, "band_gap_with_spin_orbit_eV": 0.0, "states_at_fermi_level_with_spin_orbit_per_eV_per_atom": 0.76, "dimensions_of_bonding": 3, "is_polar": false, "nearest_neighbours_Å": {"Ru–P": 2.36, "Ta–P": 2.55}, "neighbours": {"Ta": "5 P (1 at 2.55 and 4 at 2.66 Å), 6 Ru (2 at 2.81 and 4 at 2.92 Å) and 4 Ta at 3.27 Å", "Ru": "4 P (2 at 2.36 and 2 at 2.47 Å), 2 Ru at 2.77 Å and 6 Ta (2 at 2.81 and 4 at 2.92 Å) [RuP₄ tetrahedron, angles 99 to 115°]", "P1": "6 Ru at 2.47 Å and 3 Ta at 2.55 Å [PRu₆Ta₃ tricapped trigonal prism]", "P2": "3 Ru at 2.36 Å and 6 Ta at 2.66 Å [PRu₃Ta₆ tricapped trigonal prism]"}, "lowest_mixture_of_other_formulas": [{"formula": "TaRu2P", "space_group": "Pnma", "share_of_atoms": 0.667, "formation_energy_eV_per_atom": -0.668, "structure_is_by_analogy": true}, {"formula": "TaP", "space_group": "I4_1md", "share_of_atoms": 0.333, "formation_energy_eV_per_atom": -1.028, "structure_is_from": "the Materials Project"}], "energy_above_that_mixture_meV_per_atom": 35}, "notes_on_the_results": {"notes": ["Through its 5 P, Ta shares edges with 6 Ta and 6 Ru, and corners with 10 Ta (Ta–P–Ta 120 to 138°) and 6 Ru. Through its 4 P, Ru shares edges with 6 Ta and 2 Ru, and corners with 6 Ta and 10 Ru (Ru–P–Ru 99 to 142°).", "The crystal lies 92 meV per atom above another structure of this formula, one from the Materials Project in space group Pnma. That structure has a formation energy of −0.846 eV per atom and 14.0 Å³ per atom, and is listed with 12 atoms in its primitive cell. On its own mesh of k-points, that structure's gap is zero in r²SCAN. The Materials Project or the COD lists a sample in that space group.", "The magnetic order is undecided, since the lowest states are too close to rank with confidence. DFT often gives a metal weak moments that the real one lacks, so this one's may not be real."]}, "run_times": {"relaxation_and_ground_state": ["The learned potential PET-MAD, first guess at the structure, which DFT may not use (9 atoms): 14 s on 4 vCPUs (AMD EPYC).", "r²SCAN single point, 9 runs: from 12 s (9 atoms, 360 k-points, light settings) to 66 s (18 atoms, 180 k-points, spin-polarised, light settings) on 4 vCPUs (Intel Xeon), summing to 4.1 min.", "r²SCAN single point, 3 runs (18 atoms, 180 k-points, spin-polarised, light settings): 26 to 55 s each on 16 vCPUs (Intel Xeon), summing to 2.0 min.", "r²SCAN relaxation, 3 runs (9 atoms): from 9 s (832 k-points, 4 steps) to 31 s (360 k-points, spin-polarised, 7 steps) on 16 vCPUs (Intel Xeon), summing to 50 s.", "r²SCAN relaxation (9 atoms, 360 k-points, 4 steps): 22 s on 4 vCPUs (Intel Xeon).", "r²SCAN single point with band energies (9 atoms, 832 k-points, bands at 180 k-points, spin-polarised): 21 s on 16 vCPUs (Intel Xeon).", "r²SCAN single point with density of states (9 atoms, 200 k-points, 1,600-point k-mesh for the density of states, spin-polarised): 13 s on 16 vCPUs (Intel Xeon).", "r²SCAN+SOC single point with density of states (9 atoms, 200 k-points, 1,600-point k-mesh for the density of states): 31 s on 16 vCPUs (Intel Xeon).", "Together these used 81 vCPU-minutes."]}}